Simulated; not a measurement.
{"formula": "CaZn2N2", "space_group": "P-3m1", "property": "relaxed structure and ground state", "method": {"name": "HSEsol", "program": "dft", "in_general": "The crystal is relaxed with density functional theory in a plane-wave PAW code, using HSEsol, a hybrid of PBEsol with a quarter of exact exchange at short range, with spin. DFT starts from a learned potential's guess (PET-MAD or PET-OMat) where that lies near the starting structure, and from the starting structure too where the guess goes far. A few collinear magnetic orders are tried wherever a moment survives, and the relaxation keeps the starting symmetry unless such an order lowers it. All this is at 0 K, for perfectly ordered crystals, without zero-point energy, spin–orbit coupling, a Hubbard U or long-range dispersion forces. Here r²SCAN relaxes each crystal first and searches its magnetic orders. HSEsol then relaxes it again on a coarser k-mesh, and its energy is corrected to the usual mesh by the change that r²SCAN shows between the two. In HSE06, where we tested it, that leaves an error of about 2 meV per atom in an insulator, and up to 20 in a metal. Where both functionals give a crystal no moments and a gap of over 0.15 eV, and r²SCAN shows that the coarser mesh displaces its structure, that is corrected in the same way.", "caveats": ["HSEsol keeps HSE06's screening length, which HSE06's authors chose partly by its agreement with 13 solids' measured band gaps, and this crystal may have been among them."]}, "structure": {"cell": {"a": 3.416, "c": 5.92}, "sites": [["Ca", "1a", 0, 0, 0], ["Zn", "2d", "1/3", "2/3", 0.3615], ["N", "2d", "1/3", "2/3", 0.7384]], "relaxed_in": "HSEsol", "starting_structure": "a calculated one from the Materials Project", "before_relaxation": {"space_group": "P-3m1", "cell": {"a": 3.446, "c": 5.99}, "sites": [["Ca", "1a", 0, 0, 0], ["Zn", "2d", "1/3", "2/3", 0.362], ["N", "2d", "1/3", "2/3", 0.7384]]}}, "values": {"volume_Å3_per_atom": 11.96, "density_g_per_cm3": 5.52, "formation_energy_eV_per_atom": -0.502, "band_gap_eV": 1.98, "least_direct_gap_eV": 1.98, "magnetic_order": "none"}, "notes_on_the_results": {"notes": ["Relaxed CaZn₂N₂: space group P-3m1, 5 atoms in the primitive cell, 11.96 Å³ per atom, 5.52 g/cm³", "Neighbours: Ca has 6 N at 2.51 Å and 6 Zn at 2.91 Å [CaN₆ octahedron, angles 86 to 94°]. Zn has 4 N (3 at 2.06 and 1 at 2.23 Å), 3 Zn at 2.57 Å and 3 Ca at 2.91 Å [ZnN₄ tetrahedron]. N has 4 Zn (3 at 2.06 and 1 at 2.23 Å) and 3 Ca at 2.51 Å. The shortest Ca–Ca distance is 3.42 Å.", "Formation energy: −0.502 eV per atom, from fcc Ca (space group Fm-3m), hcp Zn (space group P6_3/mmc) and N₂ molecules.", "Magnetism: no moments.", "r²SCAN had relaxed the crystal to 12.25 Å³ per atom.", "Band gap (HSEsol): 1.98 eV, direct, at Γ. On this structure r²SCAN's gap is 1.24 eV, and direct."]}, "run_times": {"this_calculation": ["r²SCAN single point, 4 runs (5 atoms): from 3 s (144 k-points) to 5 s (847 k-points) on 4 vCPUs (AMD EPYC), summing to 17 s.", "r²SCAN relaxation (5 atoms, 196 k-points, 5 steps): 7 s on 4 vCPUs (AMD EPYC).", "HSEsol relaxation (5 atoms, 144 k-points, 5 steps): 28 s on 16 vCPUs (AMD EPYC).", "r²SCAN single point with band energies, 2 runs (5 atoms, 196 k-points): 2 s (bands at 3 k-points) and 4 s (bands at 131 k-points) on 4 vCPUs (AMD EPYC).", "HSEsol single point (5 atoms, 288 k-points): 17 s on 16 vCPUs (AMD EPYC).", "Together these used 14 vCPU-minutes."]}}